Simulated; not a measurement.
{"formula": "HfB12", "space_group": "Fm-3m", "property": "phonon-limited electrical resistivity", "method": {"name": "Harmonic phonons and their coupling to the electrons by linear response in r²SCAN, without spin–orbit coupling, and then the Boltzmann equation, whose result our own script scales to the converged plasma energy", "program": "dft", "known_error": "In our tests it gave 0.35 to 1.6 times the measured resistivities of 37 compounds, and typically 0.85 times."}, "notes": ["The mesh of phonons stands for a supercell 16 Å wide. The electrons' smearing of 0.4 eV, with which the phonons were calculated, can hide a weak charge-density wave. For the sums over the Fermi surface, the phonons and their coupling were interpolated onto a much denser mesh.", "The wire is a square one along an edge of the cubic cell, whose walls scatter every electron diffusely. Wires in other directions may differ: in our two tests on cubic metals, they gave up to 7% more in NiAl, and about twice as much in ReO₃.", "In our tests on 20 superconductors, λ in r²SCAN was typically 1.5 times the value inferred from experiment."], "structure": {"cell": {"a": 7.373}, "sites": [["Hf", "4a", 0, 0, 0], ["B", "48i", 0.5, 0.1698, 0.1698]], "relaxed_in": "r²SCAN", "starting_structure": "a calculated one from the Materials Project"}, "values": {"resistivity_300K_microohm_cm": 29, "resistivity_rise_300K_percent_per_K": 0.37, "resistivity_77K_microohm_cm": 6.0, "resistivity_of_8nm_wire_along_best_of_three_axes_300K_microohm_cm": 39, "current_weighted_mean_free_path_300K_nm": 4.5, "drude_lifetime_300K_fs": 3.7, "electronic_thermal_conductivity_by_wiedemann_franz_300K_W_per_m_K": 25, "plasma_energy_eV": 6.7, "root_mean_square_fermi_speed_1e6_m_per_s": 1.21, "states_of_both_spins_at_fermi_level_per_eV_per_atom": 0.09, "electron_phonon_coupling_lambda": 0.99, "transport_electron_phonon_coupling": 1.23, "phonon_energy_below_which_half_of_the_transport_coupling_lies_meV": 6.7, "phonon_energy_below_which_half_of_the_resistivity_at_77K_lies_meV": 5.8}, "ground_state": {"method": "r²SCAN", "program": "dft", "energy_above_hull_meV_per_atom": 52, "magnetic_order": "none"}, "notes_on_the_results": {"notes": ["In μΩ cm, the resistivity is 1207 times the transport coupling, λ_tr, over the square of the plasma energy in eV, times 0.92 for how fully 300 K excites the phonons, and times 0.98 for the rest: the current favours the states that scatter least, and the bands change within kT of the Fermi level. The rise with temperature and the value at 77 K are by Ziman's formula, which at 77 K lay 10 to 80% above the full Boltzmann equation in our tests.", "The mean free path isn't scaled to the converged plasma energy, and its convergence with the mesh for the Fermi surface wasn't checked. With an eighth of the points on the mesh for the Fermi surface, the resistivity comes out within 1%, and the wire's differs by 4%. The full mesh's density of states is within 3% of the converged one. There were 2 runs, in which the phonons' mesh, the k-points and the Fermi surface's mesh stood for supercells of the following widths. At 13, 38 and 102 Å, the softest phonons depended much on their interpolation, and λ was 0.98. The run at 16, 31 and 94 Å gave this result. Since another run had very soft or imaginary phonons, the crystal may be nearly unstable, and the result is rougher than usual. At q = (0.5, 0.5, 0.5) in the reciprocal axes of the cell that is given, where a distortion would double the primitive cell, the phonons are merely interpolated, so an instability there could be missed. Plainly interpolated, some phonons would be imaginary, and only their correction on a finer mesh of k-points makes them real, so λ is rougher than usual."]}, "run_times": {"this_property": ["r²SCAN single point, 2 runs (13 atoms): 7 s (5×5×5 k-mesh) and 9 s (1,024 k-points) on 4 vCPUs.", "r²SCAN relaxation (13 atoms, 7×7×7 k-mesh, 3 steps): 9 s on 4 vCPUs (Intel Xeon).", "r²SCAN DFPT electron–phonon coupling with its ground state, Boltzmann resistivity and Eliashberg equations, 2 runs (13 atoms): 43 min (6×6×6 k-mesh, 3×3×3 q-mesh, 18×18×18 fine k- and q-mesh) and 2.7 h (432 k-points, 16-point q-mesh, 8,192-point fine k- and q-mesh) on 16 vCPUs (AMD EPYC).", "Together these used 54 vCPU-hours."]}}